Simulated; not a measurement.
{"formula": "Y2Fe14B", "space_group": "P4_2/mnm", "property": "a calculation that gave no result", "of": "relaxed structure and ground state", "method": {"name": "BEEF-vdW", "program": "VASP 6.6.1", "in_general": "The crystal is relaxed with density functional theory in VASP, a plane-wave PAW code, using BEEF-vdW, a nonlocal van der Waals functional that was trained on molecules, solids and surfaces, with spin. DFT starts from a learned potential's guess (PET-MAD or PET-OMat) where that lies near the starting structure, and from the starting structure too where the guess goes far. A few collinear magnetic orders are tried wherever a moment survives, and the relaxation keeps the starting symmetry unless such an order lowers it. All this is at 0 K, for perfectly ordered crystals, without zero-point energy, spin–orbit coupling or a Hubbard U. VASP gives the energies, forces and stresses, and our own optimiser moves the atoms and the cell, with the stress corrected for the finite cutoff."}, "notes": ["Its times may leave out other runs that it had begun."], "structure": {"relaxed_in": null, "starting_structure": "a measured one from the Crystallography Open Database", "before_relaxation": {"space_group": "P4_2/mnm", "cell": {"a": 8.758, "c": 12.005}, "sites": [["Y", "4f", 0.143, 0.143, 0], ["Y", "4g", 0.27, 0.73, 0], ["Fe", "4c", 0, 0.5, 0], ["Fe", "4e", 0, 0, 0.385], ["Fe", "8j", 0.182, 0.182, 0.254], ["Fe", "8j", 0.402, 0.402, 0.295], ["Fe", "16k", 0.037, 0.64, 0.176], ["Fe", "16k", 0.067, 0.724, 0.372], ["B", "4f", 0.377, 0.377, 0]]}}, "notes_on_the_results": {"notes": ["It was stopped before it finished."]}, "run_times": {"this_calculation": ["The learned potential PET-OMat, first guess at the structure, which DFT may not use (68 atoms): 11 s on 4 vCPUs (AMD EPYC).", "VASP, BEEF-vdW single point (68 atoms, 8 k-points, spin-polarised, light settings): 40 min on 32 vCPUs (AMD EPYC).", "The learned potential PET-OMat, finite-difference Hessian to precondition DFT's relaxation (68 atoms): 14 s on 4 vCPUs (AMD EPYC).", "VASP, BEEF-vdW relaxation, unfinished (68 atoms, 36 k-points, spin-polarised): 10 h on 32 vCPUs (AMD EPYC).", "Together these used 341 vCPU-hours."]}}